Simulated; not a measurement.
{"formula": "CuFe2Rh3S8", "space_group": "R3m", "property": "refractive index and optical absorption", "method": {"name": "r²SCAN by independent particles, moved to HSE06's gap, without excitons, local fields, phonons or spin–orbit coupling", "program": "dft", "known_error": "We have no test on magnets, and in our tests on 54 other crystals with direct gaps over 1.2 eV, it missed the refractive index measured below the gap by 3% on average."}, "notes": ["HSE06 can open a false gap in a magnetic chalcogenide, pnictide or intermetallic compound of V, Cr, Fe, Co or Ni that is really a metal, or make a real gap far too wide: in one of our tests three times the measured one.", "The onsets share the error of HSE06's gap. In our tests on 44 magnetic insulators of 3d metals, HSE06 missed the measured gap, mostly an edge of absorption, by 0.7 eV on average, and was usually too wide.", "Coordinates of k are in the reciprocal axes of the conventional cell.", "The remaining notes are on the crystal's structure and ground state.", "r²SCAN's large moments can open a gap in a chalcogenide or pnictide of Fe, Co or Ni that is really a metal, as FeSe is, though a real gap may also be over twice as wide.", "r²SCAN can choose the wrong magnetic order, or give one to a crystal that really has none."], "caution": "Some of these results are doubtful; see the notes after them.", "structure": {"cell": {"a": 7.048, "c": 16.638}, "sites": [["Cu", "3a", 0, 0, 0], ["Fe", "3a", 0, 0, 0.2424], ["Fe", "3a", 0, 0, 0.6398], ["Rh", "9b", 0.168, 0.832, 0.4563], ["S", "3a", 0, 0, 0.3821], ["S", "3a", 0, 0, 0.8636], ["S", "9b", 0.1601, 0.8399, 0.7129], ["S", "9b", 0.1785, 0.8215, 0.205]], "relaxed_in": "r²SCAN", "starting_structure": "a calculated one from the Alexandria database"}, "values": {"refractive_index_at_long_wavelengths": 4.08, "electronic_permittivity": 16.6, "refractive_index_at_589_nm": 3.64, "refractive_index_at_589_nm_by_polarisation": {"across c": 3.93, "along c": 3.05}, "birefringence_at_long_wavelengths": 0.005, "birefringence_at_589_nm": 0.875, "abbe_number": null, "onset_of_direct_absorption_at_1_per_μm_eV": 1.09, "onset_above_band_gap_eV": 0.35, "onset_of_direct_absorption_at_10_per_μm_eV": 1.16, "direct_absorption_at_589_nm_per_μm": 27, "efficiency_of_an_ideal_solar_cell_0.5_μm_thick_by_direct_absorption_percent": 18.3}, "ground_state": {"method": "r²SCAN", "program": "dft", "energy_above_hull_meV_per_atom": 11, "magnetic_order": "ferrimagnetic"}, "notes_on_the_results": {"notes": ["Every transition is moved up by 0.59 eV, which makes the least direct gap 1.08 eV, as in HSE06. The band gap in HSE06 is 0.73 eV, and without phonons nothing is absorbed between the two.", "The transition across r²SCAN's least direct gap, at a point near k = (0.14, 0.43, 1), is weak: its Kane energy 2|p|²/m is 0.08 eV, as a mean over polarisations (0.03 across c and 0.20 along c). The first transition at that point whose mean Kane energy is 1 eV or more lies 1.53 eV higher. But absorption is strong just above that gap, so the transition across the least direct gap doesn't describe the edge.", "The polarisations' onsets lie close together: their spread, from where one reaches 1 per μm to where all do, is 0.02 eV.", "Up to 8 eV, the mean ε₂, smoothed, has peaks of 16 at 1.3 eV and 15 at 3.1 eV.", "Light of 589 nm lies above the direct gap, so the index there is the real part of a complex one, which we haven't tested and which can change fast with the wavelength. The mean index doesn't rise from 656 nm to 486, where it is 3.84 and 3.74, so it has no Abbe number.", "Sunlight (AM1.5G) offers 58.7 mA/cm² above the band gap of 0.73 eV, of which a film 500 nm thick on a mirror, with no reflection at its front, absorbs 44.4 by direct transitions. With only the radiative loss of a perfect absorber with that gap, a film's efficiency would be 18.3%. That is as uncertain as the absorption near the edge.", "The shift exceeds the gap that it corrects, so the strength of the absorption near the edge is uncertain. Where that absorption is strong, the index is uncertain too, even at long wavelengths. In a magnet one shift for all transitions is crude, and those within an ion's own shell, which colour many such crystals, are missing.", "The remaining notes are on the crystal's structure and ground state.", "The crystal's relaxation moved far from the starting structure."]}, "run_times": {"this_property": ["HSE06 single point with band energies (14 atoms, 3×3×3 k-mesh, bands at 9 k-points, spin-polarised): 67 s on 16 vCPUs (AMD EPYC).", "PBEsol+U single point, 4 runs (14 atoms, 16 k-points, spin-polarised): 16 s to 2.9 min each on 4 vCPUs (AMD EPYC), summing to 5.0 min.", "PBEsol+U search for the lowest filling of the orbitals (14 atoms, 16 k-points, spin-polarised, light settings): 70 s on 4 vCPUs (AMD EPYC).", "PBEsol+U single point, 3 runs (14 atoms, 16 k-points, spin-polarised): 16 to 61 s each on 4 vCPUs (AMD EPYC), summing to 97 s.", "HSE06 single point with band energies (14 atoms, 3×3×3 k-mesh, bands at 9 k-points, spin-polarised): 5.8 min on 16 vCPUs (AMD EPYC).", "r²SCAN single point with independent-particle optics, 2 runs (14 atoms, 196 k-points, spin-polarised): 55 s (1 k-point for the optics, 42 empty bands) and 6.1 min (74 empty bands) on 16 vCPUs (AMD EPYC).", "Together these used 4.2 vCPU-hours."]}}